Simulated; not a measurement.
{"film": "amorphous In–Ga oxide (In:Ga = 2:1)", "defect": "one added H", "method": "Plane-wave PAW DFT in VASP 6.6.1, with the potentials In_d, Ga_d_GW, Zn, O and H, at 450 eV, in a periodic amorphous cell of about 72 metal atoms, made self-consistent at the one k-point (¼, ¼, ¼). Each run begins with a rough one in PBEsol, which in a charged cell gives a BRMIX warning, as it starts from neutral atoms. Every run is a single point at a structure that r²SCAN relaxed in our DFT code, in a cell that a learned potential had quenched. A defect's structure is a minimum from a search about one site. It needn't be the lowest there, nor its charge the stable one. The cell has one defect for about 100 O, and a uniform background cancels any charge. Its O are matched to the perfect film's by the least movement, which also names any vacant site, and a distance from the defect is from the nearest of that site and its H. r²SCAN and LAK are meta-GGAs, and HSE06 is a screened hybrid. A quadrupole coupling, as NMR sees it, is C_Q = eQV_zz/h, where V_zz is the largest principal value in size of the electric field gradient at the nucleus, with the atoms at rest and no spin. η is that tensor's asymmetry, from 0 to 1, and near 1 the sign of C_Q means little. Q is 2.85783 for ²H, −25.58 for ¹⁷O, 772 for ¹¹⁵In, 107 for ⁷¹Ga and 122 for ⁶⁷Zn, in mb (Pyykkö, Mol. Phys. 116, 1328, 2018), the last good to 8%. The cores are frozen, so their polarisation is left out. The atoms described are any H, any hydroxyl's O, the nearest metal to any H on metal and, where electrons are trapped, the nearby metal or pair of metals whose spheres gain most s electrons in r²SCAN. Beside an H, those must also match the metals that hold the electrons in our DFT code. If that leaves no O or no metal, the most changed one is added, which is that within 4 Å whose 1s level the defect moves most, up or down. In, Ga and Zn count as bonded to O within 2.65, 2.35 and 2.5 Å, and to H within 2.45, 2.2 and 2.25, and H to O within 1.3.", "film's_making": "The film is modelled by 8 cubic, periodic and stoichiometric cells of 180 atoms, with no surface and no hydrogen of their own. A learned potential cooled each from a melt, at 10 K/ps from 1,900 to 700 K, at no pressure. r²SCAN relaxed the cells to zero pressure, though a cube keeps a shear stress of about 1 GPa, and aged them: it put a vacancy (neutral, and +2) or a proton at each O, or a hydride beside each metal atom, relaxed, undid that and relaxed again, and kept any form that was over 0.04 eV lower with no O–O or metal–metal bond. A wider search can still find lower ones. A sputtered or ALD film isn't made so, and its structure may differ.", "known_errors": "Against PySCF's r²SCAN with all electrons in 11 small molecules, the gradients at In, Ga and Zn were on average 10 to 12% too small with the usual potentials, and 2 to 4% with semicore ones, which free the next s and p shells. With either they were about 4% too small at O, and 3% too large at H. In four cells of amorphous InGaZnO₄, semicore potentials raised In's by 10%, Ga's by 9% and Zn's by 4%. No value here is corrected for that. In five defects' cells with the usual potentials, a cutoff of 600 eV or four k-points moved an element's in r²SCAN by under 1% on average. No larger cell was tried, and no second code has repeated a film.", "lab_check": "Against seven measured couplings of Zn, Ga and O in crystalline oxides and hydroxides, r²SCAN's median miss was 20%, which misses our bar of 15%, LAK's 20% and HSE06's 18%. r²SCAN's were 20 to 26% too small at three Ga, 43% at the one Zn, and up to 17% too large at three O. With semicore potentials, which we tried afterwards, its median miss was 18%. We found none at In or H, or in a film.", "series": "Quadrupole couplings: added H atoms in amorphous In–Ga oxide (In:Ga = 2:1)", "cell": {"name": "cell 5, site 123", "atoms_with_no_defect": "In48 Ga24 O108", "side_Å": 13.2, "film's_density_g/cm³": 6.44}, "charge": "+1", "hydrogen_is": "a hydroxyl", "atoms_within_4_Å_of_the_defect_or_described_below,_by_their_numbers_in_this_cell,_xyz_in_Å": "H 180: 0.00 0.00 0.00; O 175: 0.01 0.30 -0.96; O 163: 0.27 0.19 1.60; Ga 67: 1.65 -0.41 -1.58; In 16: -1.06 2.20 -0.09; Ga 70: 0.72 -1.57 1.93; O 167: 1.09 -2.14 -1.62; O 123: -2.54 1.02 -1.00; O 119: -0.60 -2.62 1.22; In 11: -1.64 -0.22 -2.52; O 132: 3.11 0.18 -0.65; O 107: 0.14 3.01 1.42; O 91: 2.31 -2.14 1.13; In 0: 1.70 1.80 2.29; O 83: -2.48 1.65 1.66; In 21: -1.18 0.79 3.11; O 179: 0.40 3.17 -1.30; O 145: -2.58 -1.88 -1.75; O 159: 2.03 0.50 -3.18; In 3: -2.35 -3.05 0.02; O 176: -0.48 1.14 -3.68; In 44: -3.86 0.31 0.52", "nuclei": [{"nucleus": "²H of atom 180", "is": "a hydroxyl's H", "neighbours_(and_how_many_O_each_metal_has)": "nearest O at 1.003 and 1.64 Å; its O has Ga at 1.89 Å (4 O), In at 2.33 Å (6 O), In at 2.35 Å (6 O)", "C_Q_MHz": {"r²SCAN": 0.19, "LAK": 0.187, "HSE06": 0.19}, "η": {"r²SCAN": 0.16, "LAK": 0.16, "HSE06": 0.16}}, {"nucleus": "¹⁷O of atom 175", "is": "a hydroxyl's O", "neighbours_(and_how_many_O_each_metal_has)": "Ga at 1.89 Å (4 O), In at 2.33 Å (6 O), In at 2.35 Å (6 O); H at 1.003 Å", "from_the_defect_Å": 1.0, "in_the_perfect_film": "Ga at 1.82 Å (4 O), In at 2.15 Å (6 O), In at 2.16 Å (6 O), In at 2.56 Å (6 O)", "moved_from_there_Å": 0.55, "in_the_perfect_film_in_r²SCAN": {"C_Q_MHz": 3.65, "η": 0.56}, "C_Q_MHz": {"r²SCAN": -4.54, "LAK": -4.74, "HSE06": -4.56}, "η": {"r²SCAN": 0.91, "LAK": 0.8, "HSE06": 0.95}}, {"nucleus": "⁷¹Ga of atom 67", "is": "the most changed metal within 4 Å", "neighbours": "O at 1.82, 1.82, 1.89 and 1.89 Å; nearest metal In at 3.14 Å", "from_the_defect_Å": 2.32, "in_the_perfect_film": "O at 1.82, 1.83, 1.84 and 1.95 Å; nearest metal In at 3.17 Å", "moved_from_there_Å": 0.11, "in_the_perfect_film_in_r²SCAN": {"C_Q_MHz": 22.7, "η": 0.36}, "C_Q_MHz": {"r²SCAN": -20.4, "LAK": -20.5, "HSE06": -21.3}, "η": {"r²SCAN": 0.17, "LAK": 0.19, "HSE06": 0.2}}], "other_atoms_within_4_Å": {"columns": "the atom (and its neighbours), its distance from the defect in Å, C_Q in MHz in the perfect film in r²SCAN, the same here in r²SCAN, LAK and HSE06, and η here in r²SCAN", "rows": ["O 163 (In2Ga) 1.64 3.33 2.40 2.30 2.50 0.98", "In 16 (6 O) 2.44 269 -265 -264 -279 0.80", "Ga 70 (4 O) 2.59 14.0 10.1 10.2 10.5 0.33", "O 167 (In2Ga) 2.90 5.31 5.68 5.27 5.91 0.79", "O 123 (In4) 2.91 1.99 -1.86 -1.85 -1.85 0.70", "O 119 (InGa2) 2.95 5.57 5.58 5.28 5.76 0.79", "In 11 (6 O) 3.01 -83 -204 -204 -215 0.76", "O 132 (In2Ga) 3.18 3.66 4.01 3.69 4.26 0.75", "O 107 (In3, was In3Ga) 3.34 2.73 4.12 3.86 4.32 0.28", "O 91 (In2Ga) 3.34 4.45 4.61 4.32 4.84 0.48", "In 0 (6 O) 3.38 322 339 336 354 0.31", "O 83 (In3Ga) 3.41 -3.59 -3.73 -3.67 -3.77 0.66", "In 21 (5 O) 3.42 -149 -130 -129 -138 0.56", "O 179 (In2Ga) 3.45 4.15 4.80 4.36 5.09 0.19", "O 145 (In2Ga) 3.64 5.35 5.30 4.99 5.52 0.20", "O 159 (In2Ga, was In3Ga) 3.81 -2.13 3.63 3.40 3.83 0.43", "In 3 (6 O) 3.85 -153 -158 -156 -168 0.32", "O 176 (In4) 3.88 2.33 2.25 2.15 2.30 0.69", "In 44 (6 O) 3.91 172 -146 146 153 0.99"]}, "run_times": ["r²SCAN ground state, with core levels and field gradients, in VASP, 2 runs (180 to 181 atoms): 514 to 672 s each on 16 vCPUs (AMD EPYC, Intel Xeon).", "LAK ground state, with core levels and field gradients, in VASP (181 atoms): 923 s on 16 vCPUs (AMD EPYC).", "HSE06 ground state, with core levels and field gradients, in VASP (181 atoms): 3,457 s on 16 vCPUs (AMD EPYC)."]}